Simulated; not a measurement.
{"material": "amorphous SiO₂/largely crystalline HfO₂ with an oxide layer of Ga, at 10.9×10¹⁴ cations/cm²", "family": "thinner and thicker dipole layers between amorphous silica and largely crystalline hafnia", "design": {"dopant": "Ga", "codopant": null, "share": 50, "cations": 12}, "added_cations_1e14_per_cm2": {"Ga": 10.88}, "method": "Learned potentials made this structure. NEP89 quenched the two films, and PET-MAD relaxed them, and then, with every mass set to 25 u, melted the middle of the stack at 5000 K, held it at 3200 K for 4.5 ps, cooled it to 1400 K in 9 ps and then to 100 K, and relaxed it. r²SCAN at 500 eV (PAW, Γ point, dipole correction) then relaxed it for up to 12 steps, towards 0.12 eV/Å. Atoms tagged 0 stayed where the potentials put them, and those tagged 2 moved as one body. The undoped stacks' and crystalline oxides' values were calculated beforehand in the DFT code, with the same PAW files. A threshold shift is the vacuum step of a blank, which is the same stack with a layer of HfO₂, less this stack's. The blank's layer has as many cations as this one. What HSE06 adds to the blank is taken from a blank with eight. No cell was tested for whether bonds still join the silica to the hafnia.", "check_against_measurements": "At this dose the method failed its check. With La, Al and Y, mean shifts from the blank were 0.37 V off, where predicting no shift gives 0.29, though the three came out in the measured order. From the stack with no layer, which wasn't the check's zero, they were 0.20 V off. The measured values were interpolated or scaled from other doses, and the other elements and quantities are unchecked at this one. No measured shift was compared for Ga.", "limits": "There is no silicon channel, gate metal or fixed charge, and the layer was put at the interface by hand. The potentials have no explicit long-range electrostatics. PET-MAD's energies favour large dipoles more than r²SCAN's do, so it probably exaggerates differences between layers. The slab's free faces can set its gap. The melt's height is fixed by an assumed volume for each oxide, which the added thickness mostly repeats.", "note": "This is one small glass. Its step scatters from glass to glass by 0.6 to 1.2 V, depending on the layer, so only the mean of many is a prediction. A state's shares are as the DFT code divides it among the atoms, and another division would give other shares.", "zero_of_the_shifts": "The blank only adds HfO₂ to HfO₂, which should shift nothing, yet its vacuum step lies 0.41 ± 0.05 V from that of the stack with no layer, for an unknown cause. So the zero of these shifts is unsure by about that much, and those from the blank were mostly more negative than the measured ones.", "threshold_shift_of_all_cells_V": {"mean": 0.132, "standard_error": 0.076, "cells": 128, "mean_from_the_stack_with_no_layer": 0.542}, "r2SCAN": {"vacuum_step_hafnia_less_silica_eV": -2.548, "slab_gap_eV": 3.385, "highest_filled_state_shares": {"O": 0.96, "Si": 0.04, "Hf": 0.0, "Ga": 0.0}, "lowest_empty_state_shares": {"O": 0.56, "Si": 0.01, "Hf": 0.12, "Ga": 0.31}, "threshold_shift_V": 1.479, "largest_force_left_eV_per_angstrom": 0.057, "dopants": {"Ga": {"effective_coordination_number": 4.01, "oxygen_bond_angstrom": 1.867, "share_of_its_oxygens_on_Si": 0.28, "share_of_its_oxygens_on_Hf": 0.48}}, "Si_O_Si_bridges": 44, "oxygens_on_one_Si": 8, "O_O_bonds": 0}, "HSE06_on_that_structure": {"vacuum_step_hafnia_less_silica_eV": -2.66, "slab_gap_eV": 4.566}, "structure_from_the_learned_potentials": {"cell_angstrom": [10.5, 10.5, 29.0], "elements": "O O Si O Si O Si O O O O Si O Si O O Si O O O O O O Si O O O O Si O O O Si Si Si O O Si O O Si O Si O O Si Si O O Si O Si Si O Si Si O O O O O O O O O O O Si O O Si Si O O Hf Hf O O O Hf Hf O O O O Hf Hf O Hf O Hf Hf O O O O O O O Hf Hf O O O O O O O O O Hf Hf O O O Hf Hf O O Hf O Hf O O O O Hf O Hf Hf O Hf Hf O O O O O Hf O Hf O O O O Ga O Ga O Ga O Ga O O O O O O Ga Ga Ga Ga O O Ga O O Ga O Ga O O O Ga", "tags": "000011001110110101010000001100001000010110110011101011110100011001001010111221221112122122212111212211112111122112121222212221112221122212121221111111111111111111111111111111", "positions_angstrom": [[2.664, 7.051, 7.357], [5.564, 3.476, 7.829], [6.219, 0.589, 6.858], [2.446, 10.055, 8.768], [3.618, 3.475, 11.736], [8.24, 10.362, 10.124], [6.163, 3.412, 6.328], [1.375, 8.033, 5.324], [5.842, 7.614, 16.106], [6.657, 6.572, 9.942], [9.389, 9.23, 12.324], [8.824, 4.387, 7.146], [5.142, 6.668, 12.222], [3.156, 0.851, 13.128], [7.292, 1.156, 7.971], [0.676, 5.376, 9.903], [5.41, 6.345, 5.835], [4.082, 7.016, 9.748], [6.736, 7.254, 5.525], [0.26, 10.192, 10.1], [0.376, 8.959, 7.576], [8.032, 5.595, 7.826], [9.531, 3.603, 8.386], [0.558, 3.048, 8.408], [3.46, 4.846, 8.407], [6.916, 9.828, 6.124], [3.014, 2.02, 12.039], [5.856, 0.823, 10.382], [0.179, 8.973, 5.977], [4.008, 6.889, 5.14], [3.392, 2.081, 8.429], [5.607, 4.732, 5.511], [0.905, 4.132, 10.904], [7.649, 8.38, 6.316], [3.836, 6.4, 8.284], [9.908, 4.815, 6.005], [5.872, 1.86, 5.861], [9.531, 10.336, 11.117], [5.21, 6.528, 7.433], [1.206, 7.884, 9.835], [8.843, 2.663, 11.704], [7.77, 8.082, 7.926], [5.377, 7.229, 10.731], [9.19, 7.077, 9.78], [9.162, 8.438, 5.678], [3.307, 0.58, 7.806], [7.873, 6.807, 8.902], [9.58, 1.237, 11.944], [10.024, 3.797, 11.683], [0.934, 4.253, 5.9], [2.255, 4.409, 11.739], [4.21, 3.451, 8.692], [7.302, 1.106, 9.65], [4.186, 10.326, 12.392], [1.056, 9.278, 9.028], [5.596, 10.221, 11.595], [0.987, 2.714, 5.278], [4.42, 3.514, 10.318], [1.383, 4.032, 7.429], [1.86, 5.415, 5.267], [4.829, 0.07, 7.554], [1.136, 2.878, 9.885], [7.938, 2.459, 10.348], [2.594, 0.757, 6.351], [7.766, 3.491, 6.346], [6.695, 10.366, 12.75], [0.278, 0.039, 5.471], [2.464, 6.873, 5.737], [5.645, 8.806, 10.829], [0.528, 1.597, 7.66], [0.143, 6.809, 10.416], [1.073, 1.298, 6.13], [9.202, 3.385, 15.755], [1.52, 3.804, 16.362], [9.098, 5.193, 19.709], [2.594, 8.726, 23.439], [1.123, 8.729, 22.045], [3.542, 5.841, 14.903], [9.094, 8.737, 21.838], [2.596, 1.724, 23.438], [8.885, 8.708, 19.702], [10.28, 0.022, 20.053], [7.76, 0.081, 19.998], [1.448, 10.478, 23.859], [5.01, 10.397, 20.178], [2.595, 5.222, 23.436], [0.011, 3.476, 22.323], [2.697, 1.406, 17.714], [7.848, 5.228, 23.423], [3.893, 6.975, 23.809], [5.258, 6.977, 22.333], [3.664, 1.664, 19.754], [3.892, 10.475, 23.814], [0.012, 1.828, 18.16], [10.309, 8.666, 18.27], [7.543, 8.85, 18.15], [9.094, 1.727, 21.841], [0.557, 0.141, 16.287], [1.126, 5.225, 22.04], [5.256, 10.476, 22.336], [3.744, 5.346, 19.715], [5.309, 5.342, 18.31], [2.468, 0.022, 19.899], [2.453, 6.946, 20.015], [3.84, 8.73, 21.853], [4.955, 8.746, 18.199], [10.294, 6.929, 20.15], [2.532, 3.413, 19.478], [2.816, 5.652, 17.922], [6.37, 8.728, 22.04], [5.259, 3.476, 22.332], [9.32, 1.429, 16.288], [10.132, 3.45, 20.267], [6.372, 1.725, 22.046], [10.325, 5.216, 18.106], [0.013, 6.977, 22.322], [3.609, 8.693, 19.763], [9.145, 6.98, 23.791], [6.702, 10.474, 23.858], [7.847, 8.728, 23.425], [9.098, 5.229, 21.838], [6.406, 7.105, 18.229], [1.448, 3.477, 23.86], [9.143, 10.479, 23.801], [3.844, 1.723, 21.852], [5.013, 3.563, 20.144], [1.076, 10.312, 18.353], [2.296, 8.689, 18.134], [7.85, 1.726, 23.429], [0.01, 10.479, 22.326], [3.892, 3.472, 23.808], [6.343, 10.451, 18.514], [9.023, 1.748, 19.683], [6.372, 5.228, 22.038], [6.703, 3.48, 23.854], [1.45, 6.974, 23.854], [5.005, 7.039, 20.155], [9.143, 3.478, 23.794], [1.12, 6.96, 18.412], [3.844, 5.223, 21.852], [6.048, 3.534, 18.334], [1.126, 1.728, 22.044], [6.704, 6.978, 23.852], [7.723, 6.084, 17.083], [0.883, 8.125, 14.249], [5.066, 5.466, 13.556], [5.264, 1.73, 18.501], [4.077, 1.588, 16.306], [7.803, 3.595, 19.259], [4.669, 8.993, 16.25], [7.929, 1.337, 17.77], [1.504, 2.969, 18.012], [9.521, 5.672, 14.625], [8.266, 7.983, 14.291], [7.947, 3.11, 12.968], [1.041, 6.556, 16.351], [1.704, 0.177, 13.349], [7.795, 6.839, 19.73], [9.863, 7.386, 13.48], [7.381, 6.802, 15.41], [10.413, 4.988, 16.188], [2.232, 7.165, 15.089], [3.594, 1.347, 14.612], [4.552, 3.393, 16.638], [1.409, 9.814, 14.863], [4.562, 3.877, 12.965], [8.55, 0.382, 14.937], [8.104, 9.75, 13.604], [6.722, 5.326, 14.458], [8.312, 4.272, 14.257], [0.038, 6.652, 12.008], [5.312, 0.183, 16.529], [3.037, 8.822, 15.455], [3.232, 4.702, 16.361]]}, "structure_after_r2SCAN": {"cell_angstrom": [10.5, 10.5, 29.0], "elements": "O O Si O Si O Si O O O O Si O Si O O Si O O O O O O Si O O O O Si O O O Si Si Si O O Si O O Si O Si O O Si Si O O Si O Si Si O Si Si O O O O O O O O O O O Si O O Si Si O O Hf Hf O O O Hf Hf O O O O Hf Hf O Hf O Hf Hf O O O O O O O Hf Hf O O O O O O O O O Hf Hf O O O Hf Hf O O Hf O Hf O O O O Hf O Hf Hf O Hf Hf O O O O O Hf O Hf O O O O Ga O Ga O Ga O Ga O O O O O O Ga Ga Ga Ga O O Ga O O Ga O Ga O O O Ga", "tags": "000011001110110101010000001100001000010110110011101011110100011001001010111221221112122122212111212211112111122112121222212221112221122212121221111111111111111111111111111111", "positions_angstrom": [[2.664, 7.051, 7.357], [5.564, 3.476, 7.829], [6.219, 0.589, 6.858], [2.446, 10.055, 8.768], [3.685, 3.523, 11.671], [8.233, 10.369, 10.106], [6.163, 3.412, 6.328], [1.375, 8.033, 5.324], [6.068, 7.602, 15.856], [6.694, 6.526, 9.919], [9.389, 9.22, 12.218], [8.824, 4.387, 7.146], [5.223, 6.764, 12.16], [3.146, 0.819, 12.816], [7.292, 1.156, 7.971], [0.728, 5.366, 9.863], [5.41, 6.345, 5.835], [4.091, 7.027, 9.741], [6.736, 7.254, 5.525], [0.267, 10.212, 10.034], [0.376, 8.959, 7.576], [8.032, 5.595, 7.826], [9.531, 3.603, 8.386], [0.558, 3.048, 8.408], [3.46, 4.846, 8.407], [6.916, 9.828, 6.124], [3.121, 2.04, 11.809], [5.89, 0.876, 10.366], [0.179, 8.973, 5.977], [4.008, 6.889, 5.14], [3.392, 2.081, 8.429], [5.607, 4.732, 5.511], [0.944, 4.14, 10.885], [7.649, 8.38, 6.316], [3.836, 6.4, 8.284], [9.908, 4.815, 6.005], [5.872, 1.86, 5.861], [9.554, 10.352, 11.043], [5.21, 6.528, 7.433], [1.237, 7.892, 9.829], [8.878, 2.667, 11.61], [7.77, 8.082, 7.926], [5.431, 7.253, 10.644], [9.227, 7.069, 9.748], [9.162, 8.438, 5.678], [3.307, 0.58, 7.806], [7.901, 6.804, 8.882], [9.605, 1.245, 11.875], [10.063, 3.808, 11.687], [0.934, 4.253, 5.9], [2.293, 4.415, 11.731], [4.21, 3.451, 8.692], [7.324, 1.124, 9.615], [4.13, 10.238, 12.129], [1.071, 9.271, 9.003], [5.608, 10.19, 11.471], [0.987, 2.714, 5.278], [4.513, 3.6, 10.287], [1.383, 4.032, 7.429], [1.86, 5.415, 5.267], [4.829, 0.07, 7.554], [1.138, 2.872, 9.886], [7.996, 2.477, 10.255], [2.594, 0.757, 6.351], [7.766, 3.491, 6.346], [6.58, 10.267, 12.75], [0.278, 0.039, 5.471], [2.464, 6.873, 5.737], [5.755, 8.823, 10.646], [0.528, 1.597, 7.66], [0.183, 6.796, 10.363], [1.073, 1.298, 6.13], [9.454, 3.426, 15.406], [1.704, 3.836, 15.98], [9.234, 5.298, 19.256], [2.836, 8.847, 23.0], [1.365, 8.85, 21.606], [3.72, 5.934, 14.616], [9.336, 8.858, 21.399], [2.838, 1.845, 22.999], [9.097, 8.823, 19.28], [10.52, 0.122, 19.658], [7.997, 0.173, 19.588], [1.69, 10.598, 23.42], [5.272, 10.555, 19.733], [2.837, 5.343, 22.997], [0.253, 3.596, 21.884], [2.983, 1.519, 17.347], [8.09, 5.349, 22.984], [4.135, 7.096, 23.37], [5.5, 7.098, 21.894], [4.001, 1.783, 19.296], [4.134, 10.596, 23.375], [0.277, 1.916, 17.797], [10.507, 8.784, 17.847], [7.727, 8.898, 17.755], [9.336, 1.848, 21.402], [0.814, 0.233, 15.946], [1.368, 5.346, 21.601], [5.498, 10.597, 21.896], [3.863, 5.393, 19.317], [5.332, 5.477, 17.908], [2.736, 0.14, 19.488], [2.669, 7.066, 19.604], [4.082, 8.851, 21.414], [5.144, 8.887, 17.8], [10.506, 7.026, 19.718], [2.76, 3.494, 19.117], [2.885, 5.657, 17.56], [6.612, 8.849, 21.6], [5.501, 3.596, 21.893], [9.607, 1.482, 15.9], [10.351, 3.587, 19.826], [6.614, 1.846, 21.607], [10.468, 5.352, 17.693], [0.255, 7.098, 21.882], [3.806, 8.814, 19.34], [9.387, 7.101, 23.352], [6.944, 10.595, 23.418], [8.089, 8.849, 22.985], [9.34, 5.35, 21.399], [6.513, 7.201, 17.981], [1.69, 3.598, 23.42], [9.385, 10.6, 23.362], [4.086, 1.844, 21.413], [5.25, 3.677, 19.701], [1.31, 10.411, 17.99], [2.495, 8.777, 17.727], [8.092, 1.846, 22.99], [0.252, 10.6, 21.887], [4.134, 3.593, 23.369], [6.619, 10.584, 18.07], [9.249, 1.878, 19.26], [6.614, 5.349, 21.599], [6.945, 3.601, 23.415], [1.692, 7.095, 23.415], [5.23, 7.164, 19.74], [9.385, 3.599, 23.355], [1.303, 7.064, 18.005], [4.086, 5.344, 21.413], [6.296, 3.786, 17.824], [1.368, 1.849, 21.605], [6.946, 7.099, 23.413], [7.687, 5.788, 16.968], [1.047, 8.232, 13.964], [5.204, 5.485, 13.399], [5.611, 1.907, 18.02], [4.317, 1.656, 15.898], [7.993, 3.647, 18.882], [4.93, 9.042, 15.846], [8.249, 1.373, 17.38], [1.75, 3.039, 17.646], [9.505, 5.787, 14.492], [8.395, 8.053, 14.249], [7.922, 3.097, 12.83], [1.231, 6.6, 15.952], [1.66, 0.223, 12.97], [7.991, 6.98, 19.396], [9.951, 7.563, 13.314], [7.61, 6.696, 15.25], [10.624, 5.021, 15.834], [2.418, 7.252, 14.715], [3.518, 1.204, 14.364], [4.744, 3.482, 16.196], [1.661, 9.899, 14.544], [4.619, 3.877, 12.919], [8.686, 0.456, 14.657], [8.083, 9.742, 13.491], [6.853, 5.306, 14.266], [8.441, 4.295, 14.015], [0.076, 6.613, 11.953], [5.563, 0.255, 16.086], [3.281, 8.87, 15.071], [3.383, 4.757, 15.996]]}, "run_times": ["melt and quench of 2 cells with the learned potential PET-MAD, 64 runs (174 atoms): 2,351 to 6,699 s each on 4 vCPUs (AMD EPYC, Intel Xeon).", "r²SCAN relaxation, 128 runs (174 atoms): 99 to 1,350 s each on 16 vCPUs (AMD EPYC, Intel Xeon).", "HSE06 single point, 4 runs (174 atoms): 418 to 975 s each on 16 vCPUs (AMD EPYC, Intel Xeon)."]}